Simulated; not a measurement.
{"formula": "Zn3TeS2", "space_group": "Cc", "property": "electronic permittivity and Born charges", "method": {"name": "HSE06 perturbation theory, with the ions held, on the structure from r²SCAN", "program": "our DFT code", "known_error": "In our tests of HSE06 on 19 crystals without moments, the electronic permittivity was typically 2% from the measured one, and at worst 35% too low."}, "notes": ["Those differ slightly, which adds to the error of any difference between the runs, and can by itself fail a check.", "The indices and the reflectance, at normal incidence, hold well below the gap and above the vibrations, and the polarisability is by Clausius and Mossotti's relation. A single permittivity is a mean over directions, and the single index and the reflectance follow from the mean electronic permittivity. The principal indices are listed lowest first, and the birefringence is their spread.", "Tensors have x along a and y in the plane of a and b, and a Born tensor is that of the atom at its site's listed position, with a row for each direction of the field. An element's sites are numbered in the structure's order.", "The structure's stability wasn't tested in HSE06.", "The values leave out spin–orbit coupling.", "The remaining notes are on the crystal's structure and ground state.", "The gap in r²SCAN is typically 20 to 30% too narrow, by our tests."], "caution": "Some of these results are doubtful; see the notes after them.", "structure": {"cell": {"a": 6.892, "b": 11.947, "c": 6.883, "beta": 109.35}, "sites": [["Zn", "4a", 0, 0.0813, 0], ["Zn", "4a", 0.0364, 0.2355, 0.5024], ["Zn", "4a", 0.0448, 0.3992, 0.0326], ["Te", "4a", 0.4021, 0.0859, 0.1348], ["S", "4a", 0.4005, 0.2568, 0.6369], ["S", "4a", 0.4021, 0.4171, 0.1359]], "relaxed_in": "r²SCAN", "starting_structure": "a calculated one from the Alexandria database"}, "values": {"electronic_permittivity": 5.97, "refractive_index": 2.44, "principal_refractive_indices": [2.437, 2.442, 2.451], "birefringence": 0.014, "reflectance_below_the_gap": 0.176, "electronic_polarisability_Å3_per_formula_unit": 19.9, "electronic_permittivity_tensor": [[5.96, 0, -0.03], [0, 5.96, 0], [-0.03, 0, 5.99]], "born_charges_e": [{"site": "Zn1", "mean": 2.08, "tensor": [[2.12, 0.03, 0.03], [-0.01, 2.06, -0.01], [0, 0.01, 2.06]]}, {"site": "Zn2", "mean": 2.1, "tensor": [[2.08, -0.01, 0.02], [-0.07, 2.13, -0.03], [0.01, 0.08, 2.08]]}, {"site": "Zn3", "mean": 1.98, "tensor": [[1.96, -0.01, -0.02], [-0.04, 2.01, -0.03], [0.03, 0.02, 1.97]]}, {"site": "Te", "mean": -1.61, "tensor": [[-1.57, -0.02, -0.04], [-0.02, -1.65, 0.02], [-0.04, -0.04, -1.61]]}, {"site": "S1", "mean": -2.28, "tensor": [[-2.25, -0.1, -0.01], [0.03, -2.32, 0.09], [-0.01, -0.07, -2.26]]}, {"site": "S2", "mean": -2.27, "tensor": [[-2.34, -0.08, 0.02], [0.05, -2.22, 0.01], [0.01, -0.04, -2.25]]}]}, "ground_state": {"method": "r²SCAN", "program": "our DFT code", "energy_above_hull_meV_per_atom": 42, "magnetic_order": "none"}, "repeats": [{"of": "the electrons' response", "report": ["Electronic permittivity: no result. By our estimate, VASP's finite fields in HSE06 would take longer for this cell and gap than we allow."]}], "notes_on_the_results": {"notes": ["The field's k-mesh was a little too coarse. So HSE06's response is corrected by two thirds of the change that r²SCAN shows from that mesh to a converged one, since HSE06's electronic permittivity changed by about that share in our tests. Uncorrected, the mean electronic permittivity is 5.82."]}, "run_times": {"this_property": ["Our DFT code, HSE06 single point (12 atoms, 3×3×3 k-mesh): 22 s on 16 vCPUs (AMD EPYC).", "Our DFT code, HSE06 DFPT permittivity and Born charges with their ground state (12 atoms, 3×3×3 k-mesh): 13 min on 16 vCPUs (AMD EPYC).", "Our DFT code, r²SCAN DFPT permittivity and Born charges with their ground state (12 atoms, 3×3×3 k-mesh): 93 s on 16 vCPUs (AMD EPYC).", "Our DFT code, r²SCAN DFPT permittivity and Born charges with their ground state (12 atoms, 4×4×4 k-mesh, further k-points of its own for the field's response): 1.8 min on 16 vCPUs (AMD EPYC).", "Together these used 4.6 vCPU-hours."]}}